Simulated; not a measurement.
{"formula": "TiMo8", "space_group": "I4/mmm", "property": "optical response and colour of a metal", "method": {"name": "r²SCAN", "program": "dft", "known_error": "In our tests on 21 metals, its reflectance near 633 nm missed the measured one by 4 percentage points in the median, but by 19 to 28 in copper, TiN and AuAl₂, and in an earlier test by 38 in VN."}, "notes": ["The spectrum is that of independent particles, without local fields or spin–orbit coupling. The free electrons' damping isn't calculated, but taken as 0.1 eV. The transitions between bands are smeared by 0.1 eV, and their lifetimes, which would smooth peaks and dips, are left out.", "A reflectance is a flat surface's at normal incidence, and the colour is that of its mirror reflection in daylight. They and ε are means over polarisations. The film is free-standing and has that mean ε, and the sunlight is AM1.5G. The sphere is far smaller than the wavelength, and a value for a range is a mean over photon energy. The dip is the lowest clear local minimum from 390 to 750 nm, and its place is only rough.", "The lowest plasmon is taken as the first energy at which ε₁ rises through zero with an ε₂ under 2, or under 5 if that zero is sharp. The strongest peak of energy loss can lie far higher. Over 8 eV ε₁ often grazes zero, so the plasmon can be many eV wide, and another zero could have counted. Its energy hasn't been tested against measurement."], "structure": {"cell": {"a": 9.452, "c": 3.15}, "sites": [["Ti", "2a", 0, 0, 0], ["Mo", "8h", 0.3313, 0.3313, 0], ["Mo", "8i", 0.3326, 0, 0]], "relaxed_in": "r²SCAN", "starting_structure": "a calculated one from the Open Quantum Materials Database"}, "values": {"unscreened_plasma_energy_of_free_electrons_eV": 6.58, "least_unscreened_plasma_energy_over_polarisations_eV": 6.38, "polarisation_of_plasmon_and_onset": "none, as they are those of the mean ε", "lowest_plasmon_eV": 11.15, "interband_onset_eV": null, "reflectance_percent": {"450 nm": 57, "550 nm": 59, "633 nm": 59, "650 nm": 60}, "permittivity_at_633_nm": {"ε1": -0.13, "ε2": 28}, "dip_in_reflectance": {"wavelength_nm": 410, "reflectance_percent": 55}, "interband_ε2": {"0.5 eV": 61, "0.75 eV": 45, "1 eV": 44, "1.25 eV": 38, "1.5 eV": 34, "2 eV": 27, "3 eV": 23, "5 eV": 19}, "plasmonic_quality_−ε1/ε2_at_633_nm": 0.0, "colour_CIELAB": {"L*": 81, "a*": -2, "b*": 1, "C*": 2}, "sunlight_absorbed_by_an_opaque_piece_percent": 34, "daylight_through_a_10_nm_film_percent": 14, "width_of_hyperbolic_range_eV": 0.0, "absorption_of_a_small_sphere_in_water_um2_per_um3": {"400 to 700 nm": 9.6, "700 to 1350 nm": 3.7}, "mean_interband_ε2_from_800_to_2500_nm": 42}, "ground_state": {"method": "r²SCAN", "program": "dft", "energy_above_hull_meV_per_atom": 0, "magnetic_order": "none"}, "notes_on_the_results": {"notes": ["The free electrons' plasma energy is 6.58 eV (6.4 across c and 7.0 along c). The mean ε₁ first rises through zero at 1.96 eV, but with an ε₂ of 28 that is too damped to count as a plasmon. The lowest zero that is sharp, or has little loss, is the plasmon at 11.15 eV.", "The mean ε₂ of the transitions between bands is already over 1 at 0.3 eV, the lowest energy that is looked at, so no onset is given. A clear window, in which it stays under 1 just above the plasmon, is looked for only where the plasmon lies under 5 eV.", "At 633 nm, by axis, ε is 1.2 + 26i across c and −2.8 + 30i along c. Depending on the polarisation, it reflects 57% across c and 62% along c, a contrast of 4 points by the unrounded values.", "The absorption of a small sphere of it in water has no strong, clear peak between 0.5 and 5 eV, but rises to 22 μm² per μm³ by 5 eV. The sphere's plasmon needs ε₁ near −3.5 and a small ε₂.", "From 1.92 eV to 2.18 eV, ε₁ is negative for one polarisation and positive for another, and that is the widest of several such stretches. But to count as hyperbolic it has to be larger in size than ε₂ in both, and no such range is 0.05 eV wide. Within that stretch it comes nearest at 2.00 eV, where ε is 2.3 + 27i across c and −2.2 + 29i along c."]}, "run_times": {"this_property": ["r²SCAN single point with independent-particle optics (9 atoms, 648 k-points, 88 empty bands): 17 min on 4 vCPUs (AMD EPYC)."]}}